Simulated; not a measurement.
{"formula": "Li2LaPaTe4", "space_group": "P2/m", "property": "magnetic ground state among collinear orders", "method": {"name": "r²SCAN+rVV10", "program": "dft", "known_error": "On compounds of Ce, Yb and the actinides in our tests, it told rightly whether a magnet has a net moment or is an antiferromagnet in 29 of 41, and gave moments to 30 of 43 that have no magnetic order. Its competing phases and elements may have used any of our builds. Put on one zero, their energies agreed within 0.13 meV per atom in nine of ten, but about one magnetic run in fifty ended in another state."}, "notes": ["The moments are spins alone, and a site's is that within a sphere whose radius is about 0.4 of its atom's shortest bond.", "The values with spin–orbit coupling rest on a further run, with no atom moved and the spins started along c. All the others leave it out.", "Few compounds of Pa have been made, so a missing competing phase is likelier than usual.", "A partly filled 5f shell has several states in r²SCAN, and a calculation can end in one that is up to 0.1 eV per atom above the lowest, with another gap and another ranking of the magnetic orders. In our tests, r²SCAN's volumes for metals with moments on uranium, plutonium or americium ran from 6% too small to 15% too large.", "DFT can miss strong correlation in the 5f bands of protactinium, so the real states at the Fermi level may be quite different.", "r²SCAN+rVV10 can give a metal moments that are too large, or that the real one lacks, and can choose the wrong order."], "caution": "Some of these results are doubtful; see the notes after them.", "values": {"magnetic_order": "antiferromagnetic", "kind_of_order_is_decided_in_this_method": true, "net_moment_μB_per_formula_unit": 0.0, "site_moments_μB": {"La": [0.06, -0.06], "Pa": [1.42, -1.42]}, "with_spin_orbit": {"sizes_of_spin_moments_μB": {"Pa": 1.31}}, "without_it_on_the_same_k_points": {"sizes_of_spin_moments_μB": {"Pa": 1.43}}, "list_of_orders": [{"order": "the ground state's order (spins opposed in none of the Pa–Pa pairs at 4.37 Å, all at 7.55 Å and none at 7.75 Å)", "energy_meV_per_magnetic_atom": -5.5}, {"order": "parallel spins", "energy_meV_per_magnetic_atom": 0}, {"order": "spins opposed in none of the Pa–Pa pairs at 4.37 Å, half at 7.55 Å and all at 7.75 Å", "energy_meV_per_magnetic_atom": 14.6}, {"order": "spins opposed in none of the Pa–Pa pairs at 4.37 Å, none at 7.55 Å and all at 7.75 Å", "energy_meV_per_magnetic_atom": 15.8}, {"order": "spins opposed in all of the Pa–Pa pairs at 4.37 Å, none at 7.55 Å and all at 7.75 Å", "energy_meV_per_magnetic_atom": 106}]}, "structure": {"cell": {"a": 7.546, "b": 4.371, "c": 7.748, "beta": 109.44}, "sites": [["Li", "1a", 0, 0, 0], ["Li", "1f", 0, 0.5, 0.5], ["La", "1e", 0.5, 0.5, 0], ["Pa", "1g", 0.5, 0, 0.5], ["Te", "2m", 0.2342, 0, 0.736], ["Te", "2n", 0.236, 0.5, 0.25]], "relaxed_in": "r²SCAN+rVV10", "starting_structure": "a calculated one from the Alexandria database"}, "ground_state": {"method": "r²SCAN+rVV10", "program": "dft", "energy_above_hull_meV_per_atom": 51}, "notes_on_the_results": {"notes": ["By their coarse meshes of k-points, the list's energies can be several meV off.", "The moments on protactinium are the spins alone, without the orbital moment, which opposes the spin and is usually as large or larger. The real moments on protactinium, and their order, may be quite different, and in many such metals they vanish.", "Spins are parallel out to 4.37 Å, and opposed in all of the Pa–Pa pairs at 7.55 Å and in none at 7.75 Å. The spins form alternating (100) layers, 7.1 Å apart.", "This is the lowest state found from ten collinear starts. The list's distances and energies, per Pa, are from rougher runs with fewer k-points, on the structure relaxed from parallel spins. With the full k-points, and relaxed only where that promised a gain, this state lies 6.9 meV per Pa below parallel spins. Relaxing this order promised next to no gain, so its structure is the one to which the parallel start relaxed. The list leaves out further states, from +18.5 up.", "Spin–orbit coupling takes the ground state's density of states at the Fermi level from 0.31 to 0.51 per eV per atom. So large a change may come from a sharp peak, and is then unreliable."]}}